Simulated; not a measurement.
{"formula": "PrZn3", "space_group": "Pnma", "property": "plasma frequency and Fermi velocity", "method": {"name": "r²SCAN", "program": "Our DFT code and BoltzTraP2 26.3.1", "known_error": "In our tests on 28 metals, its plasma frequencies missed the measured ones by 13% in the median and were mostly too high, most of all in the magnets Fe and FeSn, at 1.7 and 2.6 times the measured."}, "notes": ["BoltzTraP2 interpolated the bands from 790 irreducible k-points. The sums over the Fermi surface are at 300 K, without spin–orbit coupling. The plasma frequency is Drude's, unscreened. All electrons are taken to have one mean free path λ, which isn't calculated. Correlations that make electrons heavier are left out.", "The remaining notes are on the crystal's structure and ground state.", "Pr is calculated as trivalent, with its 4f electrons held in the core, so their moment and levels are left out. Its PAW file is pslibrary's, regenerated with an added f projector that was set by agreement with VASP."], "structure": {"cell": {"a": 6.709, "b": 4.534, "c": 10.319}, "sites": [["Pr", "4c", 0.2216, 0.25, 0.1508], ["Zn", "4c", 0.0918, 0.25, 0.8517], ["Zn", "4c", 0.2663, 0.25, 0.4501], ["Zn", "4c", 0.4645, 0.25, 0.8875]], "relaxed_in": "r²SCAN", "starting_structure": "a calculated one from the Materials Project"}, "values": {"plasma_frequency_eV": 3.14, "rms_fermi_velocity_1e5_m_per_s": 3.38, "resistivity_times_mean_free_path_1e-16_ohm_m2": 18.8, "lowest_plasma_frequency_eV": 3.01, "highest_plasma_frequency_eV": 3.25, "resistivity_times_mean_free_path_along_best_axis_1e-16_ohm_m2": 18.1, "resistivity_times_mean_free_path_along_worst_axis_1e-16_ohm_m2": 19.5}, "ground_state": {"method": "r²SCAN", "program": "our DFT code", "energy_above_hull_meV_per_atom": 15, "magnetic_order_without_4f_moments": "none"}, "notes_on_the_results": {"notes": ["The plasma frequency is 3.25 eV along c, 3.17 along a and 3.01 along b, with a root mean square of 3.14. On their own k-mesh, these sums have 0.65 states per eV and atom at the Fermi level.", "The resistivity times λ is 18.1 × 10⁻¹⁶ Ω m² along c, 18.9 along a and 19.5 along b, with a harmonic mean of 18.8."]}, "run_times": {"this_property": ["Our DFT code, r²SCAN single point with band energies, 7 runs (16 atoms, 144 k-points): from 14 s (bands at 54 k-points) to 79 s (bands at 790 k-points) on 16 vCPUs (AMD EPYC), summing to 3.9 min.", "BoltzTraP2, band interpolation and Boltzmann transport, 4 runs (16 atoms, 9 bands): from 3 s (54 irreducible k-points) to 9 s (790 irreducible k-points) on 4 vCPUs (AMD EPYC), summing to 23 s.", "Together these used 64 vCPU-minutes."]}}